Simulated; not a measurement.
{"formula": "Sr4BiO6", "space_group": "R-3c", "property": "surface energy and work function", "of": {"face": "(1 1 -2 0)", "termination": "half a plane of Sr2Bi2, with 2 O at 0.65 Å beneath it as cut"}, "method": {"name": "r²SCAN on a slab", "program": "dft", "known_error": "In our r²SCAN tests on four faces of Fe and Ni, work functions were 0.25 to 1.0 eV too low, and Fe's mean surface energy matched measurement; other magnets' are untested."}, "notes": ["The slab was started in the crystal's magnetic order, and no other was tried at the face.", "The surface stress is rough: in our test on one face of a metal, it went from 0.8 to 1.9 N/m with the mesh and the thickness.", "The cut leaves half of one plane on each side, and a face that ends in a whole plane can have very different values.", "The cut breaks 16.7 Sr–O (2.52 to 3.02 Å) and 8.4 Bi–O (2.25 Å) bonds per nm², for the two new faces together.", "The slab is bare and stoichiometric. A learned potential (PET-OMat) chose its cut and starting positions, from which r²SCAN relaxed it, with its middle held. A reconstruction may have been missed, and no other thickness was tried.", "The values leave out spin–orbit coupling.", "The remaining notes are on the crystal's structure and ground state.", "Without a U, r²SCAN can turn an insulating oxide or halide with moments into a metal.", "r²SCAN can give a metal moments that are too large, or that the real one lacks, and can choose the wrong order."], "caution": "Some of these results are doubtful; see the notes after them.", "values": {"surface_energy_J_per_m2": 0.57, "work_function_eV": 2.36, "tensile_surface_stress_averaged_over_directions_N_per_m": 1.7, "outer_atoms_move_out_from_slab_middle_A": {"Sr": -0.09, "Bi": -0.09}}, "structure": {"cell": {"a": 10.137, "c": 12.242}, "sites": [["Sr", "6a", 0, 0, 0.25], ["Sr", "18e", 0.3562, 0, 0.25], ["Bi", "6b", 0, 0, 0], ["O", "36f", 0.0323, 0.1936, 0.3924]], "relaxed_in": "r²SCAN", "starting_structure": "a calculated one from the Alexandria database", "slab": {"atoms": 66, "thickness_A": 15.2, "surface_cell": {"a": 7.13, "b": 10.04, "gamma": 90.8}}}, "ground_state": {"method": "r²SCAN", "program": "dft", "energy_above_hull_meV_per_atom": 93, "magnetic_order": "ferromagnetic", "kind_of_order_is_decided_in_this_method": false}, "notes_on_the_results": {"notes": ["Relaxed in a learned potential, the crystal itself gains a little by distorting, which may have lowered this surface energy by up to 0.02 J/m².", "The remaining notes are on the crystal's structure and ground state.", "The magnetic order is undecided, since a rougher run with opposed spins, which are slight within the atomic spheres, ended near or below parallel spins and wasn't followed up.", "The ground state's Fermi level lies about 0.9 eV above a gap of about 1.1 eV, with 2 electrons between them for every 22 atoms, and about 0.7 eV below a gap of about 1.9 eV, with 2 holes between them for every 22 atoms.", "By the formula's charges, its Bi has a partly filled s shell, so in the real crystal those ions may split into two valences, and have no moments. In our tests the lowest forms of BaBiO₃, SrBiO₃ and BiO₂ had two Bi sites and no moments."]}, "run_times": {"this_property": ["The learned potential PET-OMat, first guess at the structure, which DFT may not use (22 atoms): 11 s on 4 vCPUs (AMD EPYC).", "The learned potential PET-OMat, screening and relaxations of candidate slabs, 5 runs: from 93 s (at most 96 atoms, 1 face) to 6.6 min (at most 96 atoms, 10 faces) on 16 vCPUs (AMD EPYC), summing to 16 min.", "r²SCAN relaxation in a fixed cell, 5 runs (spin-polarised, cell with vacuum): from 5.2 min (66 atoms, 24 k-points, 6 steps) to 10 min (66 atoms, 24 k-points, 9 steps) on 16 vCPUs (AMD EPYC), summing to 44 min.", "r²SCAN single point, 7 runs: from 32 s (22 atoms, 640 k-points) to 5.3 min (66 atoms, 48 k-points, spin-polarised, cell with vacuum) on 16 vCPUs (AMD EPYC), summing to 18 min.", "Together these used 21 vCPU-hours.", "These runs were for 3 cuts of its faces together."]}}